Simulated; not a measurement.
{"formula": "KCu2TaSe4", "space_group": "Ama2", "property": "orbital make-up of the electronic states", "method": {"name": "r²SCAN+rVV10, with Löwdin's projections of the states", "program": "our DFT code", "known_error": "In our tests on 61 crystals, our DFT code and VASP agreed within 0.05 eV on a centre and 1 point on a share nine times in ten, but another choice of orbitals often changes a share by 10 to 60% of itself, and typically moves a centre by 0.1 eV, or by 0.3 for an early metal's d and 0.7 for a metal's p."}, "notes": ["Our DFT code projects the states on free atoms' orbitals, made orthogonal by Löwdin's method, and our own script averages over energy, so counts and shares are approximate.", "A shell's centre is the mean energy of the middle 80% of its filled states, over all its element's atoms, and its marks are the means around their 10% and 90% points. Its count includes its share of the bonds, so a formally empty shell has one too.", "Energies are from the valence-band top, and states are counted down to −12 eV, or −17 for K 3p, Ta 5d and Se 4p. A shell may have gaps between its marks, so its centre is a mean and needn't be a level. Weight in a distant band can pull a mark far out, and the centre too.", "The shares of the highest filled and the lowest empty state are means over any states that are degenerate with them. Those within 0.3 eV can differ, since a flatter band nearby can outweigh that state.", "The rest of the states lies in shells that aren't named, such as most elements' outer s, or in no orbital, as between the atoms. Most metals' empty p shells aren't projected on, so their neighbours' counts and shares take in part of that weight.", "These states are calculated without spin–orbit coupling, which would split Se 4p and Ta 5d.", "The remaining notes are on the crystal's structure and ground state.", "r²SCAN+rVV10 puts Cu's and Ag's filled d levels too high, so such a compound's gap is typically 0.6 to 1.1 eV too narrow, and can close."], "values": {"filled_shells": {"K 3p": {"electrons_per_atom": 6.0, "centre_eV": -14.18, "lower_mark_eV": -14.2, "upper_mark_eV": -14.1}, "Cu 3d": {"electrons_per_atom": 9.7, "centre_eV": -2.26, "lower_mark_eV": -3.8, "upper_mark_eV": -1.0}, "Ta 5d": {"electrons_per_atom": 3.9, "centre_eV": null, "lower_mark_eV": null, "upper_mark_eV": -1.2}, "Se 4p": {"electrons_per_atom": 4.7, "centre_eV": -2.99, "lower_mark_eV": -4.9, "upper_mark_eV": -0.7}}, "shares_within_0.3_eV_of_the_valence_band_top_percent": {"Se 4p": 61, "Cu 3d": 34, "Ta 5d": 3, "the rest": 2}, "shares_within_0.3_eV_of_the_conduction_band_bottom_percent": {"Ta 5d": 51, "Se 4p": 27, "Cu 3d": 6, "the rest": 15}, "shares_of_the_highest_filled_state_percent": {"Se 4p": 62, "Cu 3d": 32, "Ta 5d": 5, "the rest": 1}, "shares_of_the_lowest_empty_state_percent": {"Ta 5d": 50, "Se 4p": 27, "Cu 3d": 7, "the rest": 16}}, "structure": {"cell": {"a": 7.635, "b": 18.838, "c": 5.633}, "sites": [["K", "4b", 0.25, 0.1825, 0], ["Cu", "4a", 0, 0, 0.2606], ["Cu", "4b", 0.25, 0.3926, 0.243], ["Ta", "4b", 0.25, 0.3902, 0.743], ["Se", "4b", 0.25, 0.2871, 0.492], ["Se", "4b", 0.25, 0.4972, 0.4941], ["Se", "8c", 0.0084, 0.1081, 0.4924]], "relaxed_in": "r²SCAN+rVV10", "starting_structure": "a measured one from the Crystallography Open Database"}, "ground_state": {"method": "r²SCAN+rVV10", "program": "our DFT code", "energy_above_hull_meV_per_atom": 0, "magnetic_order": "none"}, "notes_on_the_results": {"notes": ["Part of Ta 5d lies far down, among the s bands, which pull its lower mark down to −8.3 eV, and can pull its centre too, which comes out at −3.15 eV, so neither is given as a value.", "The highest energy at which K 3p holds most of the states is −14.11 eV, and the next band begins 0.05 eV above that."]}, "run_times": {"this_property": ["Our DFT code, r²SCAN+rVV10 single point with density of states (16 atoms, 100 k-points, 968-point k-mesh for the density of states): 2.8 min on 16 vCPUs (AMD EPYC)."]}}